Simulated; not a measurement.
{"formula": "La2FeRhGe4", "space_group": "Amm2", "property": "magnetic ground state among collinear orders", "method": {"name": "r²SCAN", "program": "dft", "known_error": "On metals of V to Ni other than oxides and halides in our tests, it told rightly whether a magnet has a net moment or is an antiferromagnet in 82 of 96, made strong magnets' net moments 14% too large on average, and gave moments to 13 of 22 that have no magnetic order. Its competing phases and elements may have used any of our builds. Put on one zero, their energies agreed within 0.13 meV per atom in nine of ten, but about one magnetic run in fifty ended in another state."}, "notes": ["The moments are spins alone, and a site's is that within a sphere whose radius is about 0.4 of its atom's shortest bond.", "A label such as La1 counts that element's sites, in the structure's order.", "r²SCAN puts the magnetic metals Cr, Fe and Co too low in energy beside many of their compounds, so one that has been made can seem unstable, most of all where that element is among its competing phases.", "Plain r²SCAN's moments in the antiferromagnetic metals that we tested were about right where the measured ones are large, but 1 to 2 μB too high where those are about 2 μB or less. Plain r²SCAN also gives moments, small or large, to many metals that have no magnetic order."], "caution": "Some of these results are doubtful; see the notes after them.", "values": {"magnetic_order": "antiferromagnetic", "kind_of_order_is_decided_in_this_method": true, "net_moment_μB_per_formula_unit": 0.0, "site_moments_μB": {"La1": [0.03, -0.03, 0.0], "Fe": [2.58, -2.58], "Ge2": [0.04, -0.04, 0.0]}, "list_of_orders": [{"order": "the ground state's order (spins opposed in 3/4 of the Fe–Fe pairs at 4.30 Å and 1/4 at 9.11 Å)", "energy_meV_per_magnetic_atom": -50}, {"order": "spins opposed in half of the Fe–Fe pairs at 4.30 Å and none at 9.11 Å", "energy_meV_per_magnetic_atom": -41}, {"order": "spins opposed in all of the Fe–Fe pairs at 4.30 Å and half at 9.11 Å", "energy_meV_per_magnetic_atom": -39}, {"order": "spins opposed in 3/4 of the Fe–Fe pairs at 4.30 Å and 3/4 at 9.11 Å", "energy_meV_per_magnetic_atom": -38}, {"order": "parallel spins", "energy_meV_per_magnetic_atom": 0}]}, "structure": {"cell": {"a": 4.299, "b": 4.29, "c": 17.716}, "sites": [["La", "2a", 0, 0, 0], ["La", "2b", 0.5, 0, 0.2101], ["Fe", "2a", 0, 0, 0.3583], ["Rh", "2b", 0.5, 0, 0.8547], ["Ge", "2a", 0, 0, 0.6426], ["Ge", "2a", 0, 0, 0.7897], ["Ge", "2b", 0.5, 0, 0.4227], ["Ge", "2b", 0.5, 0, 0.569]], "relaxed_in": "r²SCAN", "starting_structure": "a calculated one from the Open Quantum Materials Database"}, "ground_state": {"method": "r²SCAN", "program": "dft", "energy_above_hull_meV_per_atom": 52}, "notes_on_the_results": {"notes": ["By their coarse meshes of k-points, the list's energies can be several meV off.", "Spins are opposed in 3/4 of the Fe–Fe pairs at 4.29 Å and in half at 6.07 Å.", "This is the lowest state found from ten collinear starts. The list's distances and energies, per Fe, are from rougher runs with fewer k-points, on the structure relaxed from parallel spins. With the two compared states relaxed and with the full k-points, this state lies 50 meV per Fe below parallel spins. The list leaves out further states, from −30 up.", "In its magnetic order, a distortion shifts atoms by up to 0.04 Å, which is averaged out in the structure that is given."]}}